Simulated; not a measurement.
{"formula": "Zn4V2O9", "space_group": "P2_1", "property": "elastic stiffness", "method": {"name": "r²SCAN, from the stresses under strains of about 1% with the atoms relaxed, at 0 K", "program": "dft", "known_error": "In our tests of r²SCAN on semiconductors and insulators without moments, the bulk modulus was typically 6% from the measured one (167 crystals), and the shear modulus 4%, mostly too high (57)."}, "notes": ["The constants are the independent ones, in Voigt's notation, with x along a and y in the plane of a and b.", "The first three moduli are a polycrystal's, as Hill's means of Reuss's and Voigt's bounds, and they give the sound speeds and the Debye temperature. The hydrostatic bulk modulus is a single crystal's, in the limit of zero pressure. The minimum conductivity is Cahill's estimate of what vibrations alone would carry in the same solid fully disordered, at high temperature, and isn't the crystal's.", "An elastically stable crystal can still have unstable vibrations.", "The remaining notes are on the crystal's structure and ground state.", "In our tests on thirteen oxides of pentavalent V, the gap in r²SCAN was from 13% narrower than the measured one to 30% wider, and more often wider."], "values": {"bulk_modulus_GPa": 111, "shear_modulus_GPa": 36.4, "young_modulus_GPa": 98.3, "poisson_ratio": 0.35, "elastically_stable": true, "elastic_constants_GPa": {"C11": 156, "C12": 82.4, "C13": 92.6, "C22": 155, "C23": 87.6, "C33": 180, "C44": 37.8, "C55": 38.8, "C66": 30.8, "C15": 12.2, "C25": 10.4, "C35": 4.2, "C46": -1.5}, "density_g_per_cm3": 4.67, "hydrostatic_bulk_modulus_GPa": 109, "bulk_modulus_bounds_GPa": [109, 113], "shear_modulus_bounds_GPa": [36.0, 36.7], "universal_anisotropy_index": 0.12, "bulk_over_shear_modulus": 3.06, "young_moduli_along_x_y_z_GPa": [94.5, 98.7, 111], "linear_compressibilities_along_x_y_z_per_TPa": [3.45, 3.6, 2.08], "longitudinal_sound_speed_km_per_s": 5.85, "transverse_sound_speed_km_per_s": 2.79, "mean_sound_speed_km_per_s": 3.14, "debye_temperature_K": 408, "minimum_lattice_thermal_conductivity_W_per_m_K": 1.2}, "structure": {"cell": {"a": 9.668, "b": 8.135, "c": 10.326, "beta": 117.27}, "sites": [["Zn", "2a", 0.0635, 0, 0.2366], ["Zn", "2a", 0.0664, 0.3882, 0.2273], ["Zn", "2a", 0.1936, 0.7517, 0.0823], ["Zn", "2a", 0.2518, 0.0068, 0.7402], ["Zn", "2a", 0.2607, 0.3816, 0.7376], ["Zn", "2a", 0.285, 0.7031, 0.3885], ["Zn", "2a", 0.3976, 0.4536, 0.2069], ["Zn", "2a", 0.4403, 0.0301, 0.2824], ["V", "2a", 0.0425, 0.7037, 0.5565], ["V", "2a", 0.144, 0.1748, 0.0035], ["V", "2a", 0.3598, 0.1894, 0.5202], ["V", "2a", 0.4678, 0.6776, 0.9696], ["O", "2a", 0.0115, 0.1824, 0.0794], ["O", "2a", 0.0581, 0.878, 0.6616], ["O", "2a", 0.0796, 0.5307, 0.6683], ["O", "2a", 0.0716, 0.3144, 0.8707], ["O", "2a", 0.131, 0.1964, 0.6013], ["O", "2a", 0.1377, 0.9768, 0.9455], ["O", "2a", 0.1848, 0.718, 0.5096], ["O", "2a", 0.1863, 0.1892, 0.3658], ["O", "2a", 0.2214, 0.5411, 0.2342], ["O", "2a", 0.2591, 0.8911, 0.2555], ["O", "2a", 0.3205, 0.2277, 0.1486], ["O", "2a", 0.3456, 0.195, 0.8852], ["O", "2a", 0.3461, 0.6294, 0.0454], ["O", "2a", 0.3825, 0.3713, 0.6076], ["O", "2a", 0.3972, 0.0253, 0.6404], ["O", "2a", 0.4154, 0.8555, 0.878], ["O", "2a", 0.4482, 0.5263, 0.8454], ["O", "2a", 0.4987, 0.1765, 0.4597]], "relaxed_in": "r²SCAN", "starting_structure": "a measured one from the Crystallography Open Database"}, "ground_state": {"method": "r²SCAN", "program": "dft", "energy_above_hull_meV_per_atom": 8, "magnetic_order": "none"}, "run_times": {"this_property": ["r²SCAN relaxation in a fixed cell for the elastic constants, 8 runs (60 atoms, 30 k-points): from 75 s (5 steps) to 4.0 min (6 steps) on 16 vCPUs, summing to 18 min.", "r²SCAN relaxation in a fixed cell for the elastic constants (60 atoms, 30 k-points, 2 steps): 5 s on one H100 GPU.", "Together these used 4.8 vCPU-hours and 5 s of an H100."]}}